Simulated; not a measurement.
{"formula": "Hf8Co2Pt", "space_group": "C2/m", "property": "orbital make-up of the electronic states", "method": {"name": "r²SCAN, with Löwdin's projections of the states", "program": "our DFT code", "known_error": "In our tests on 61 crystals, our DFT code and VASP agreed within 0.05 eV on a centre and 1 point on a share nine times in ten, but another choice of orbitals often changes a share by 10 to 60% of itself, and typically moves a centre by 0.1 eV, or by 0.3 for an early metal's d and 0.7 for a metal's p."}, "notes": ["Our DFT code projects the states on free atoms' orbitals, made orthogonal by Löwdin's method, and our own script averages over energy, so counts and shares are approximate.", "A shell's centre is the mean energy of the middle 80% of its filled states, over all its element's atoms, and its marks are the means around their 10% and 90% points. Its count includes its share of the bonds, so a formally empty shell has one too.", "Energies are from the Fermi level, and states are counted down to −12 eV, or −17 for Hf 5d. A shell may have gaps between its marks, so its centre is a mean and needn't be a level. Weight in a distant band can pull a mark far out, and the centre too.", "Densities of states are of both spins, and are converged to about 5%, except beside narrow peaks and in dips. Those at the Fermi level are averaged over about 0.1 eV, so beside a steep edge they take in its tail.", "The rest of the states lies in shells that aren't named, such as most elements' outer s, or in no orbital, as between the atoms. Most metals' empty p shells aren't projected on, so their neighbours' counts and shares take in part of that weight.", "These states are calculated without spin–orbit coupling, which would split Hf 5d and Pt 5d.", "The remaining notes are on the crystal's structure and ground state.", "r²SCAN puts the magnetic metals Cr, Fe and Co too low in energy beside many of their compounds, so one that has been made can seem unstable, most of all where that element is among its competing phases."], "structure": {"cell": {"a": 16.534, "b": 4.556, "c": 6.025, "beta": 109.94}, "sites": [["Hf", "4i", 0.0933, 0, 0.4811], ["Hf", "4i", 0.1784, 0, 0.0059], ["Hf", "4i", 0.2983, 0, 0.6486], ["Hf", "4i", 0.4702, 0, 0.2332], ["Co", "4i", 0.3309, 0, 0.2673], ["Pt", "2a", 0, 0, 0]], "relaxed_in": "r²SCAN", "starting_structure": "a calculated one from the Alexandria database"}, "values": {"filled_shells": {"Hf 5d": {"electrons_per_atom": 3.1, "centre_eV": -2.18, "lower_mark_eV": -4.5, "upper_mark_eV": -0.5}, "Co 3d": {"electrons_per_atom": 7.8, "centre_eV": -2.24, "lower_mark_eV": -3.1, "upper_mark_eV": -1.2}, "Pt 5d": {"electrons_per_atom": 8.8, "centre_eV": -4.52, "lower_mark_eV": -5.1, "upper_mark_eV": -2.8}}, "states_at_the_fermi_level_per_eV_per_atom": 0.55, "mean_states_per_eV_per_atom_in_ranges_from_the_fermi_level": {"−1.5 to 0 eV": 0.83, "−0.3 to 0 eV": 0.49, "0 to 0.3 eV": 0.77, "0 to 1.5 eV": 1.09}, "shares_at_the_fermi_level_percent": {"Hf 5d": 70, "Co 3d": 8, "Pt 5d": 6, "the rest": 16}, "states_at_the_fermi_level_per_eV_per_atom_of_its_element": {"Hf 5d": 0.54, "Co 3d": 0.25, "Pt 5d": 0.35}}, "ground_state": {"method": "r²SCAN", "program": "our DFT code", "energy_above_hull_meV_per_atom": 112, "magnetic_order": "none"}, "notes_on_the_results": {"notes": ["Within 1.5 eV of the Fermi level the density of states, per eV and atom and averaged over about 0.1 eV, is highest (1.47) at +1.05 eV. Within 1.5 eV of the Fermi level it is lowest (0.45) at −0.10 eV."]}, "run_times": {"this_property": ["Our DFT code, r²SCAN single point with density of states (11 atoms, 448 k-points, 2,700-point k-mesh for the density of states): 1.8 min on 16 vCPUs (AMD EPYC)."]}}